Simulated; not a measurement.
{"formula": "Li6Co2OF11", "space_group": "P1", "property": "relaxed structure and formation energy", "method": {"name": "r²SCAN+U (U = 2.3 eV on Co)", "program": "dft", "known_error": "On oxides and halides with a U in our tests, it missed measured formation enthalpies by 0.03 eV per atom and volumes by 1% on average. Its competing phases and elements may have used any of our builds. Put on one zero, their energies agreed within 0.13 meV per atom in nine of ten, but about one magnetic run in fifty ended in another state."}, "notes": ["A learned potential took the relaxation's first steps, and DFT finished it. No distortion of lower symmetry was looked for, except any that an order of spins or orbitals brings, so the crystal may be unstable against one.", "The hull is built from a list of measured and predicted phases of these elements, in the same method. Most of those were relaxed by a learned potential and then loosely by DFT, which in a few left the potential's cell as it was.", "The energies of the metals with a U, and of O₂, F₂ and Cl₂, each have a shift that is fitted to measured formation enthalpies.", "In our tests on fluorides of Cr and Co, the method favoured the metal's higher valence by about 0.2 eV per metal atom, which bears on the energy above the hull.", "A label such as Li1 counts that element's sites, in the structure's order.", "The formation energy is relative to bcc Li, Co's fitted energy, O₂'s fitted energy and F₂'s fitted energy.", "In our tests on five chlorides and bromides, the gap in r²SCAN with a U was up to 1.5 eV too narrow. We have tested no fluoride, whose gap may be several eV too narrow.", "r²SCAN+U can choose the wrong magnetic order, or give one to a crystal that really has none."], "caution": "Some of these results are doubtful; see the notes after them.", "values": {"formation_energy_eV_per_atom": -2.612, "energy_above_hull_meV_per_atom": 90, "band_gap_eV": 1.69, "gap_is_direct": false, "least_direct_gap_eV": 1.73, "density_g_per_cm3": 3.19, "volume_Å3_per_atom": 10.01, "magnetic_order": "ferrimagnetic", "kind_of_order_is_decided_in_this_method": false, "net_moment_μB_per_formula_unit": 1.0, "dimensions_of_bonding": 3, "is_polar": true, "nearest_neighbours_Å": {"Co–O": 1.64, "Li–F": 1.79, "Co–F": 1.82}, "neighbours": {"Li1 and Li6": "6 F at 1.84 to 2.25 Å [LiF₆ octahedron, uneven bonds, angles 74 to 105°]", "Li2": "5 F at 1.90 to 2.14 Å and 1 O at 2.27 Å [LiF₅O octahedron, uneven bonds, angles 76 to 106°]", "Li3": "6 F at 1.89 to 2.36 Å [LiF₆ octahedron, uneven bonds, angles 68 to 114°]", "Li4": "4 F (2 at 1.79, 1 at 1.89 and 1 at 1.95 Å) [LiF₄, with angles of 89 to 126°]", "Li5": "5 F (4 at 1.87 to 1.95 and 1 at 2.53 Å) and 1 O at 2.47 Å [LiF₅O octahedron, uneven bonds, angles 69 to 114°]", "Co1": "1 O at 1.64 Å and 5 F at 1.82 to 1.98 Å [CoOF₅ octahedron, uneven bonds, angles 83 to 96°]", "Co2": "5 F at 1.85 to 1.95 Å and 1 O at 2.03 Å [CoF₅O octahedron, angles 84 to 97°]", "O": "2 Co at 1.64 and 2.03 Å (130° apart) and 2 Li at 2.27 and 2.47 Å", "F1 and F8": "3 Li at 1.87 to 2.14 Å and 1 Co at 1.93 to 1.94 Å", "F2, F5 and F9": "1 Co at 1.85 to 1.90 Å and 2 Li at 1.87 to 2.00 Å", "F3": "3 Li (1 at 1.89, 1 at 2.01 and 1 at 2.20 Å) and 1 Co at 1.95 Å", "F4": "1 Co at 1.82 Å and 3 Li (1 at 2.18, 1 at 2.25 and 1 at 2.36 Å)", "F6": "4 Li (1 at 1.95, 2 at 2.04 and 1 at 2.53 Å) and 1 Co at 1.98 Å", "F7": "4 Li at 1.79 to 1.91 Å", "F10": "3 Li (1 at 1.92, 1 at 2.11 and 1 at 2.27 Å) and 1 Co at 1.93 Å", "F11": "3 Li (1 at 1.79, 1 at 1.95 and 1 at 2.10 Å) and 1 Co at 1.97 Å"}, "shortest_distances_of_other_pairs_Å": {"Li–Li": 2.63, "Li–Co": 2.79, "Co–Co": 3.32}, "lowest_mixture_of_other_formulas": [{"formula": "LiF", "space_group": "Fm-3m", "share_of_atoms": 0.5, "formation_energy_eV_per_atom": -3.182, "structure_is_from": "the Materials Project"}, {"formula": "LiCo2F6", "space_group": "P4_2nm", "share_of_atoms": 0.45, "formation_energy_eV_per_atom": -2.469, "structure_is_by_analogy": true}, {"formula": "O2", "share_of_atoms": 0.05}], "energy_above_that_mixture_meV_per_atom": 90}, "structure": {"cell": {"a": 5.069, "b": 5.681, "c": 8.241, "alpha": 71.4, "beta": 88.36, "gamma": 63.91}, "sites": [["Li", "1a", 0, 0, 0], ["Li", "1a", 0.0425, 0.9042, 0.6315], ["Li", "1a", 0.3082, 0.4315, 0.0245], ["Li", "1a", 0.6534, 0.0041, 0.2939], ["Li", "1a", 0.726, 0.4954, 0.6047], ["Li", "1a", 0.7973, 0.4346, 0.2152], ["Co", "1a", 0.2806, 0.4182, 0.4217], ["Co", "1a", 0.5377, 0.9545, 0.8184], ["O", "1a", 0.253, 0.1935, 0.5963], ["F", "1a", 0.2399, 0.2288, 0.2729], ["F", "1a", 0.2732, 0.1732, 0.9317], ["F", "1a", 0.3055, 0.75, 0.8562], ["F", "1a", 0.3053, 0.6573, 0.2205], ["F", "1a", 0.3185, 0.6474, 0.5342], ["F", "1a", 0.714, 0.1977, 0.4352], ["F", "1a", 0.7222, 0.2225, 0.104], ["F", "1a", 0.764, 0.1624, 0.7692], ["F", "1a", 0.7857, 0.7292, 0.7005], ["F", "1a", 0.8231, 0.7189, 0.0227], ["F", "1a", 0.8454, 0.6314, 0.3808]], "relaxed_in": "r²SCAN+U (U = 2.3 eV on Co)", "before_relaxation": {"source": "a calculated one from the Alexandria database", "space_group": "P1", "cell": {"a": 5.177, "b": 5.789, "c": 8.406, "alpha": 71.53, "beta": 88.3, "gamma": 63.89}, "sites": [["Li", "1a", 0, 0, 0], ["Li", "1a", 0.0349, 0.911, 0.6314], ["Li", "1a", 0.3138, 0.4301, 0.0249], ["Li", "1a", 0.654, 0.0084, 0.2993], ["Li", "1a", 0.7178, 0.4961, 0.6029], ["Li", "1a", 0.7938, 0.4389, 0.2175], ["Co", "1a", 0.2744, 0.4269, 0.4192], ["Co", "1a", 0.5397, 0.9505, 0.8217], ["O", "1a", 0.261, 0.2023, 0.5973], ["F", "1a", 0.2385, 0.2349, 0.2742], ["F", "1a", 0.277, 0.1708, 0.9311], ["F", "1a", 0.3054, 0.7542, 0.8559], ["F", "1a", 0.306, 0.6604, 0.2198], ["F", "1a", 0.3096, 0.6568, 0.5304], ["F", "1a", 0.7096, 0.2063, 0.4355], ["F", "1a", 0.7241, 0.2219, 0.1063], ["F", "1a", 0.7627, 0.1593, 0.7706], ["F", "1a", 0.7761, 0.7343, 0.6995], ["F", "1a", 0.8234, 0.7198, 0.0208], ["F", "1a", 0.8444, 0.6338, 0.3806]]}}, "notes_on_the_results": {"notes": ["Through its 0 to 1 O and 4 to 6 F, each Li shares a face with 0 to 1 Li, edges with 1 to 4 Li and 1 to 2 Co, and corners with 3 to 7 Li (Li–F–Li 107 to 173°) and 1 to 3 Co. Through its 1 O and 5 F, Co1 shares edges with 6 Li, and corners with 5 Li and 1 Co (Co–O–Co 130°). Through its 1 O and 5 F, Co2 shares edges with 4 Li, and corners with 7 Li and 1 Co (Co–O–Co 130°).", "Another structure of this formula, one from the Materials Project in space group C2, lies 9 meV per atom below the crystal. That structure has a formation energy of −2.621 eV per atom and 9.3 Å³ per atom, and is listed with 20 atoms in its primitive cell. On its own mesh of k-points, that structure's gap is 1.5 eV in r²SCAN+U (a full calculation may find another magnetic order, and a gap that differs by about 1 eV).", "The magnetic order is undecided, since the lowest states are too close to rank with confidence.", "Occupations of the d shells' natural orbitals, out of 1 for each spin, with U = 2.3 eV on Co: Co1, majority 1.00, 0.99 × 3, 0.61 and minority 1.00, 0.43, 0.35, 0.31, 0.19; Co2, majority 1.00 × 2, 0.99 × 2, 0.98 and minority 0.99, 0.32, 0.21, 0.13, 0.11.", "The electrons with a U may settle in several states, and this is the lowest that a search found in this cell.", "The band gap is indirect, from the zone-boundary point k = (0, 0, 0.5) to the zone-boundary point k = (0.5, 0.5, 0.5). Both edges of the gap belong to the minority spin. The least direct gap within one spin lies at the zone-boundary point k = (0.5, 0.5, 0.5). Here k is in the reciprocal axes of the conventional cell."]}, "run_times": {"relaxation_and_ground_state": ["The learned potential PET-OMat, first guess at the structure, which DFT may not use (20 atoms): 17 s on 4 vCPUs (Intel Xeon).", "r²SCAN+U single point, 19 runs (spin-polarised): from 10 s (40 atoms, 16 k-points, light settings) to 85 s (20 atoms, 224 k-points) on 16 vCPUs, summing to 7.7 min.", "r²SCAN+U single point, 5 runs (20 atoms, 32 k-points, light settings): from 17 s to 41 s (spin-polarised) on 4 vCPUs (Intel Xeon), summing to 2.9 min.", "r²SCAN+U search for the lowest filling of the orbitals, 2 runs (20 atoms, 18 k-points, spin-polarised, light settings): 61 s to 18 min each on 4 vCPUs (Intel Xeon).", "r²SCAN+U relaxation, 4 runs (20 atoms): from 32 s (48 k-points, 7 steps) to 54 s (48 k-points, spin-polarised, 7 steps) on 16 vCPUs (Intel Xeon), summing to 2.9 min.", "r²SCAN+U single point with band energies, 3 runs (20 atoms, 224 k-points, spin-polarised): from 38 s (bands at 196 k-points) to 1.7 min (bands at 45 k-points) on 16 vCPUs, summing to 3.4 min.", "Together these used 5.2 vCPU-hours."]}}